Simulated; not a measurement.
{"formula": "ReSi2O3(PO4)3", "space_group": "P-1", "property": "effective masses", "method": {"name": "r²SCAN without spin–orbit coupling or phonons, as the bare bands' conductivity masses, averaged over each edge's carriers at 300 K", "program": "The DFT code and BoltzTraP2 26.3.1"}, "notes": ["A carrier's mass is the harmonic mean over directions.", "The distance to the next band is the least at one k-point, among the states within 0.1 eV of the edge.", "A density-of-states mass gives the effective density of states at 300 K, and can lie under the conductivity mass where a band isn't parabolic.", "Spin–orbit coupling on its heavy atoms can change the masses markedly.", "Values are capped at 50 mₑ. A heavier mass is only rough, and the interpolation's noise can make it far too light.", "Coordinates of k are in the reciprocal axes of the conventional cell.", "The remaining notes are on the crystal's structure and ground state.", "The gap in r²SCAN is typically 20 to 30% too narrow, by our tests."], "caution": "Some of these results are doubtful; see the notes after them.", "structure": {"cell": {"a": 7.896, "b": 7.896, "c": 10.906, "alpha": 73.05, "beta": 84.97, "gamma": 60.1}, "sites": [["Re", "2i", 0.2294, 0.9707, 0.9245], ["Si", "2i", 0.1615, 0.179, 0.4735], ["Si", "2i", 0.4841, 0.5685, 0.3472], ["P", "2i", 0.0847, 0.6218, 0.3272], ["P", "2i", 0.1646, 0.8175, 0.674], ["P", "2i", 0.4768, 0.0685, 0.6715], ["O", "1a", 0, 0, 0], ["O", "1h", 0.5, 0.5, 0.5], ["O", "2i", 0.0283, 0.1432, 0.3748], ["O", "2i", 0.0391, 0.7362, 0.4285], ["O", "2i", 0.0439, 0.2517, 0.7953], ["O", "2i", 0.0749, 0.4279, 0.3772], ["O", "2i", 0.1374, 0.8744, 0.7973], ["O", "2i", 0.2561, 0.9219, 0.572], ["O", "2i", 0.2798, 0.0983, 0.0021], ["O", "2i", 0.3009, 0.5665, 0.2933], ["O", "2i", 0.3029, 0.2157, 0.5735], ["O", "2i", 0.3164, 0.5824, 0.7061], ["O", "2i", 0.3596, 0.097, 0.3767], ["O", "2i", 0.3773, 0.726, 0.009], ["O", "2i", 0.4221, 0.9636, 0.7968], ["O", "2i", 0.4506, 0.7988, 0.2925]], "relaxed_in": "r²SCAN", "starting_structure": "a calculated one from the Materials Project"}, "values": {"electron_mass_mₑ": 28, "electron_masses_by_direction_mₑ": {"at 14° from a": 13, "at 9° from c": 50, "at 3° from the normal to the ac plane": "over 50"}, "electron_density_of_states_mass_mₑ": 10, "effective_density_of_conduction_states_at_300_K_per_cm3": 8.5e+20, "conduction_bottom_at": "zone-boundary point k = (0, 0.5, 0.5)", "distance_to_the_next_conduction_band_eV": 0.35, "hole_mass_mₑ": 7.8, "hole_masses_by_direction_mₑ": {"at 2° from b": 3.0, "at 6° from the normal to the ab plane": 22, "normal to the bc plane": "over 50"}, "hole_density_of_states_mass_mₑ": 7.7, "effective_density_of_valence_states_at_300_K_per_cm3": 5.4e+20, "valence_top_at": "zone-boundary point k = (0, 0, 0.5)", "distance_to_the_next_valence_band_eV": 0.04}, "ground_state": {"method": "r²SCAN", "program": "dft", "energy_above_hull_meV_per_atom": 0, "magnetic_order": "none"}, "notes_on_the_results": {"notes": ["Electrons, whose edge lies at the zone-boundary point k = (0, 0.5, 0.5): 13.0 mₑ at 14° from a, 49.6 at 9° from c and 110 at 3° from the normal to the ac plane, with a harmonic mean of 28.4. Their density-of-states mass, with all bands and valleys, is 10.5 mₑ. At the edge's own wavevector, the next band lies 0.37 eV higher. Among the states within 0.1 eV of the edge, that vertical distance falls to about 0.35 eV.", "Holes, whose edge lies at the zone-boundary point k = (0, 0, 0.5): 3.02 mₑ at 2° from b, 21.7 at 6° from the normal to the ab plane and 120 normal to the bc plane, with a harmonic mean of 7.78. Their density-of-states mass, with all bands and valleys, is 7.72 mₑ. At the edge's own wavevector, the next band lies 0.14 eV lower. Among the states within 0.1 eV of the edge, that vertical distance falls to about 0.04 eV."], "on_the_method": {"known_error": "We have no test on bands as narrow as its electrons' and holes', whose masses depend strongly on the functional, and whose real carriers often hop as small polarons."}}, "run_times": {"this_property": ["r²SCAN single point with band energies, 4 runs (42 atoms, 18 k-points): from 24 s (bands at 62 k-points) to 81 s (bands at 320 k-points) on 16 vCPUs (AMD EPYC), summing to 4.0 min.", "BoltzTraP2, band interpolation and Boltzmann transport (42 atoms, 7 bands, 327 irreducible k-points): 6 s on 4 vCPUs (Intel Xeon).", "Together these used 65 vCPU-minutes."]}}